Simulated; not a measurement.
{"title": "Later ligand exchange, on hydroxylated α-Al₂O₃(0001), with 15.3 bridging OH per nm²: first HfCl₄ binds at O–H and loses Cl as HCl; and in this step the grafted group loses Cl as HCl to another O–H", "sort": "later ligand exchange", "process": "Steps of this sort occur in a precursor's half-cycle of atomic layer deposition. These molecules and this surface are one of many combinations that were calculated for comparison, and need not be a working process.", "equation": "O–H* + O–HfCl₃* → (O)₂HfCl₂* + HCl", "notation": "A star marks what is bound to the surface. The atoms before a grafted atom count the surface's hydrogens that its ligands have taken, and it may be bonded to more.", "surface": "hydroxylated α-Al₂O₃(0001), with 15.3 bridging OH per nm², carrying the product of O–H* + HfCl₄ → O–HfCl₃* + HCl. Its Hf atom is bonded to one O and two OH of the face's own", "molecules": ["HfCl₄, hafnium tetrachloride", "HCl, hydrogen chloride"], "series": [{"series": "on several surfaces: first HfCl₄ binds at X–H and loses Cl as HCl; and in this step the grafted group loses Cl as HCl to another X–H", "what_changes": "the surface", "here": "hydroxylated α-Al₂O₃(0001), with 15.3 bridging OH per nm²"}, {"series": "on hydroxylated α-Al₂O₃(0001), with 15.3 bridging OH per nm²: first MCl₄ binds at O–H and loses Cl as HCl; and in this step the grafted group loses Cl as HCl to another O–H", "what_changes": "the central atom M", "here": "Hf"}, {"series": "on hydroxylated α-Al₂O₃(0001), with 15.3 bridging OH per nm²: first HfL₄ binds at O–H and loses L as HL; and in this step the grafted group loses L as HL to another O–H", "what_changes": "the ligand L", "here": "Cl"}, {"series": "on hydroxylated α-Al₂O₃(0001), with 15.3 bridging OH per nm²: HfCl₄ loses one Cl after another, the first as it arrives from the gas", "what_changes": "the number of ligands already lost", "here": 1}], "method": {"slab": "The slab was cut from the bulk crystal, with 4 Al–O₃–Al layers, of which the lowest is held. Each outer Al was replaced by three H. Its back is bare and relaxed. The cell has r²SCAN+rVV10's own lattice constants. For this record DFT relaxed all but the 35 held atoms of the slab's 157 (Al₄₉HfH₂₀O₈₄Cl₃), in a periodic cell of 12.58 by 12.58 Å at 120° (1.37 nm²) that is 22.5 Å high.", "dft": "Plane-wave PAW DFT in our DFT code, with a cutoff of 540 eV (around which the plane waves fade out), the Γ point alone, Gaussian smearing of 0.01 eV and a dipole correction. Each gas is one molecule in a box, at the same cutoff. Structures were converged on r²SCAN+rVV10's own forces, to 0.03 eV/Å unless a doubt says otherwise, by our optimiser, in which a learned potential only chooses the next point. Each energy is then a single point with a search for lower electronic states, magnetic ones included. The values in HSE06-D3(BJ), rev-vdW-DF2, RPBE and ωB97M-V are such single points on r²SCAN+rVV10's structures, and not those methods' own minima or saddles. RPBE has no dispersion term, so can put a state that dispersion binds, as it does a large adsorbed molecule, far too high.", "search": "Paths were searched with the potential PET-MAD (PET-MAD-S 1.6, learned from r²SCAN without spin), with D3(BJ) added. From 30 choices of reacting atoms it relaxed 202 poses with the bonds half made, tried to climb from 32 of them to saddles, and drove the bonds from 20 other starts, and found 8 paths, repeats included. The choices were of these sorts: at an OH bonded to two Al and one Hf, with that group's own hydrogen; at an OH bonded to two Al, with that group's own hydrogen; at an OH bonded to two Al and one Hf, with the proton of a neighbour, an OH bonded to two Al; at an OH bonded to two Al and one Hf, with the proton of a neighbour, an OH bonded to two Al and one Hf; at an OH bonded to two Al, with the proton of a neighbour, an OH bonded to two Al. A second learned potential made 143 further searches for saddles. The path that is given began as the second potential's proposal. 6 of the lowest paths were then tried in DFT. The record gives one that runs downhill from the gas if there is one, and otherwise the lowest, preferring those without side reactions. Each saddle has a negative curvature in DFT, and was followed down on both sides. A lower path, or another reaction altogether, may exist.", "zero_point_terms": "They are harmonic, from the vibrations of 16 atoms at and around the reacting bonds, with all the others held. Each is for r²SCAN+rVV10's own states, and needn't suit a method whose value is between others.", "warnings": "The optimiser's points go through the program's interface for dynamics, which can warn of a trajectory's energy whenever the search jumps to an unrelated structure. A real change of electronic state at a given structure shows against its single point, and is then listed as a doubt."}, "known_errors": ["This sort of step missed our check against measurements. Against 4 measured apparent activation energies, of silanes with silica's OH and of water with Al–CH₃, with zero-point terms added, r²SCAN+rVV10 was off by 0.27 eV on average (31% of their mean size), and too low in 2. On the same structures the error was 0.26 eV (30%) in HSE06-D3(BJ), 0.28 eV (33%) in rev-vdW-DF2, 0.48 eV (56%) in RPBE. Of 5 differences over 0.3 eV between those cases, r²SCAN+rVV10 had the right sign in 3, and was off by 0.45 eV (55%) on average. One reference was measured in supercritical CO₂, and one is our slope through two measured rates. No barrier of a metal precursor, or on a nitride, was checked. As a rough test of energies, one molecule's ligand exchanges in r²SCAN+rVV10 released this share of a whole cycle's measured heat, which includes the film's condensation: 72% for Al₂O₃.", "In 97 random steps of this kind, searched with one potential, a second search with twice the tries found a path more than 0.1 eV lower, or one with no barrier, in 16, where barriers averaged 0.9 eV. Three slower ones hadn't ended, and neither search can find a mechanism that wasn't among its routes.", "On our structures, mostly of non-metals, VASP's single points repeated 133 of r²SCAN+rVV10's barriers to 0.008 eV on average (1% of their mean size), and 159 reaction energies to 0.012 eV (1%). A finer k-mesh moved such values by under 0.01 eV on average (under 1%), and by 0.17 eV at most.", "Energies are electronic ones, extrapolated to no smearing, with no zero-point, thermal or entropy terms and no spin–orbit coupling. They hold for this slab and coverage, and the slab's size wasn't varied for this case."], "doubts": ["Some of these results are doubtful; see the notes after them."], "reacting_bonds": {"site_and_mechanism": "at an OH bonded to two Al, with the proton of a neighbour, an OH bonded to two Al", "bonds_to_form": ["H142–Cl156", "Hf154–O113"], "bonds_to_break": ["O123–H142"], "pairs_that_the_search_drew_together": ["H134–O123"], "bonds_free_to_break_or_stay": ["Hf154–Cl156", "O113–H134"]}, "outcome": "Three saddles were found on the path. The path's largest rise is from the surface before the step to the products apart.", "values": [{"quantity": "barrier", "definition": "The energy of saddle 2 less that of the surface before the step. It's the path's largest rise from a minimum to a later saddle.", "eV": {"r²SCAN+rVV10": 1.77, "HSE06-D3(BJ)": 1.79, "rev-vdW-DF2": 1.68, "RPBE": 1.67, "ωB97M-V": 1.87}, "agreement": "The slab's 4 methods with dispersion span 0.19 eV, or 11% of r²SCAN+rVV10's value.", "zero_point_term_to_add_eV": {"r²SCAN+rVV10": -0.1}}, {"quantity": "reverse barrier, out of an earlier well", "definition": "The energy of saddle 2 less that of intermediate 2. It's the largest such rise on the way back from the path's end. Intermediate 2 comes before the step's own change is complete, and from the path's end back to it the largest rise is only 0.19 eV in r²SCAN+rVV10.", "eV": {"r²SCAN+rVV10": 0.82, "HSE06-D3(BJ)": 0.84, "rev-vdW-DF2": 0.79, "RPBE": 0.75, "ωB97M-V": 0.89}, "agreement": "The slab's 4 methods with dispersion span 0.10 eV, or 12% of r²SCAN+rVV10's value.", "zero_point_term_to_add_eV": {"r²SCAN+rVV10": -0.09}}, {"quantity": "largest rise", "definition": "Each method's own largest rise from one state to a later one, between the reactants and the products, among the states that it calculated. In r²SCAN+rVV10 it's from the surface before the step to the products apart.", "eV": {"r²SCAN+rVV10": 2.18, "HSE06-D3(BJ)": 2.17, "rev-vdW-DF2": 2.01, "RPBE": 1.67, "ωB97M-V": 2.2}, "agreement": "The slab's 4 methods with dispersion span 0.19 eV, or 9% of r²SCAN+rVV10's value.", "zero_point_term_to_add_eV": {"r²SCAN+rVV10": -0.14}}, {"quantity": "reaction energy", "definition": "The energy of the products apart less that of the surface before the step. It's negative where the step releases energy. The surface after was relaxed from this path's end, and may not be in its lowest form.", "eV": {"r²SCAN+rVV10": 2.18, "HSE06-D3(BJ)": 2.17, "rev-vdW-DF2": 2.01, "RPBE": 1.44, "ωB97M-V": 2.2}, "agreement": "The slab's 4 methods with dispersion agree on the sign, and span 0.19 eV, or 9% of r²SCAN+rVV10's value. RPBE, without dispersion, has the same sign as r²SCAN+rVV10.", "zero_point_term_to_add_eV": {"r²SCAN+rVV10": -0.14}}, {"quantity": "reaction energy to the lowest product found", "definition": "The same equation's energy, to the lowest product of a separate search over sites and conformers, which a learned potential proposed and DFT relaxed. No path to that product was calculated. This case's series take this value. Its route or site, before it relaxed: with the Hf set on three O of the face's, in a search over the places beside its anchor. In it O114 is bonded to H135, Al110 and Al100; O128 is bonded to H150, Al109 and Al100; O132 is bonded to Al106, Hf154 and Al104; Hf154 is bonded to O132, O121, O113, Cl157 and Cl156.", "eV": {"r²SCAN+rVV10": 1.58, "HSE06-D3(BJ)": 1.58, "rev-vdW-DF2": 1.46, "RPBE": 1.01, "ωB97M-V": 1.6}, "agreement": "The slab's 4 methods with dispersion agree on the sign, and span 0.14 eV, or 9% of r²SCAN+rVV10's value. RPBE, without dispersion, has the same sign as r²SCAN+rVV10."}, {"quantity": "reaction energy before anything leaves", "definition": "The energy of the path's end less that of the surface before the step.", "eV": {"r²SCAN+rVV10": 1.53, "HSE06-D3(BJ)": 1.53, "rev-vdW-DF2": 1.4, "RPBE": 1.24, "ωB97M-V": 1.69}, "agreement": "The slab's 4 methods with dispersion agree on the sign, and span 0.29 eV, or 19% of r²SCAN+rVV10's value. RPBE, without dispersion, has the same sign as r²SCAN+rVV10.", "zero_point_term_to_add_eV": {"r²SCAN+rVV10": -0.1}}, {"quantity": "desorption energy of what leaves", "definition": "The energy of the products apart less that of the path's end. It includes the surface's relaxation afterwards, and no barrier to it was searched for.", "eV": {"r²SCAN+rVV10": 0.65, "HSE06-D3(BJ)": 0.65, "rev-vdW-DF2": 0.61, "RPBE": 0.19, "ωB97M-V": 0.51}, "agreement": "The slab's 4 methods with dispersion agree on the sign, and span 0.14 eV, or 22% of r²SCAN+rVV10's value. RPBE, without dispersion, has the same sign as r²SCAN+rVV10.", "zero_point_term_to_add_eV": {"r²SCAN+rVV10": -0.04}}], "rate_constants": {"about": "log₁₀ of rates in s⁻¹ over one saddle at one site, by harmonic transition-state theory. Each takes its method's energies, and r²SCAN+rVV10's quantum vibrations of the atoms that the zero-point terms cover, with those under 50 cm⁻¹ raised to that. The spread is that of the methods with dispersion. It isn't the whole error, since tunnelling, other paths, anharmonic motion and the other atoms' entropy are left out. None is given where a barrier is too low for the theory, or from a molecule that the method binds by under 3kT. They haven't been checked against measurements, and aren't rates of growth or etching.", "tables": [{"of": "From the surface before the step over saddle 2. The products lie above this saddle, so the whole step can be far slower.", "rates": [{"celsius": 100, "log10_per_second": {"r²SCAN+rVV10": -9.9, "HSE06-D3(BJ)": -10.1, "rev-vdW-DF2": -8.6, "RPBE": -8.5, "ωB97M-V": -11.2}, "spread_in_decades": 2.6}, {"celsius": 200, "log10_per_second": {"r²SCAN+rVV10": -5.1, "HSE06-D3(BJ)": -5.3, "rev-vdW-DF2": -4.1, "RPBE": -4.0, "ωB97M-V": -6.1}, "spread_in_decades": 2.0}, {"celsius": 300, "log10_per_second": {"r²SCAN+rVV10": -2.0, "HSE06-D3(BJ)": -2.1, "rev-vdW-DF2": -1.2, "RPBE": -1.1, "ωB97M-V": -2.8}, "spread_in_decades": 1.6}, {"celsius": 400, "log10_per_second": {"r²SCAN+rVV10": 0.2, "HSE06-D3(BJ)": 0.1, "rev-vdW-DF2": 0.9, "RPBE": 1.0, "ωB97M-V": -0.5}, "spread_in_decades": 1.4}]}, {"of": "Backwards from intermediate 2 over saddle 2.", "rates": [{"celsius": 100, "log10_per_second": {"r²SCAN+rVV10": 3.1, "HSE06-D3(BJ)": 2.9, "rev-vdW-DF2": 3.6, "RPBE": 4.1, "ωB97M-V": 2.1}, "spread_in_decades": 1.5}, {"celsius": 200, "log10_per_second": {"r²SCAN+rVV10": 5.2, "HSE06-D3(BJ)": 5.1, "rev-vdW-DF2": 5.6, "RPBE": 6.1, "ωB97M-V": 4.5}, "spread_in_decades": 1.1}, {"celsius": 300, "log10_per_second": {"r²SCAN+rVV10": 6.6, "HSE06-D3(BJ)": 6.5, "rev-vdW-DF2": 7.0, "RPBE": 7.3, "ωB97M-V": 6.0}, "spread_in_decades": 1.0}, {"celsius": 400, "log10_per_second": {"r²SCAN+rVV10": 7.6, "HSE06-D3(BJ)": 7.6, "rev-vdW-DF2": 7.9, "RPBE": 8.2, "ωB97M-V": 7.1}, "spread_in_decades": 0.8}]}]}, "states": {"about": "All of these are r²SCAN+rVV10's, unless a key names another method. An atom's number is its place in the cell, and a bonded neighbour is any atom within about 1.3 times the sum of the covalent radii, which at a saddle can be a mere contact. Energies count from the surface before the step, with any arriving gas far away. An imaginary wavenumber is from DFT's curvature along a direction that the optimiser's model gave, so its size is a lower limit. Stiff vibrations are the harmonic ones above 1300 cm⁻¹, of the atoms around the reacting bonds alone. A slab's gap and edges are those of the whole thin slab at its k-points, surface states and underside included, so they aren't the material's own. Where a molecule has no bound empty level, its LUMO is a state of its box. The dipole is the whole cell's, and is positive where its positive end is on top.", "in_order": [{"state": "the surface before the step", "is": "a minimum", "energy_eV": 0.0, "lengths_Å": {"H142–Cl156": 3.85, "Hf154–O113": 3.54, "O123–H142": 0.96, "H134–O123": 2.8, "Hf154–Cl156": 2.4, "O113–H134": 0.96}, "stiff_vibrations_per_cm": [3402, 3432, 3770, 3889], "bonded_neighbours_Å": {"O113": "H134 0.96, Al109 1.80, Al99 1.92", "O123": "H142 0.96, Al109 1.80, Al102 1.92", "H134": "O113 0.96", "H142": "O123 0.96", "Hf154": "O121 1.98, O128 2.20, O114 2.25, Cl156 2.40, Cl157 2.41, Cl155 2.44", "Cl156": "Hf154 2.40"}, "bader_charges_e": {"O113": -1.47, "O123": -1.45, "H134": 0.59, "H142": 0.59, "Hf154": 2.6, "Cl156": -0.68}, "gap_eV": {"r²SCAN+rVV10": 4.91, "HSE06-D3(BJ)": 6.09}, "band_edges_from_the_vacuum_eV": {"r²SCAN+rVV10": {"highest_filled": -7.1, "lowest_empty": -2.19}, "HSE06-D3(BJ)": {"highest_filled": -7.88, "lowest_empty": -1.78}}, "dipole_e_Å": -0.32}, {"state": "the path's start", "is": "a minimum", "energy_eV": 0.0, "lengths_Å": {"H142–Cl156": 4.34, "Hf154–O113": 3.54, "O123–H142": 0.96, "H134–O123": 2.79, "Hf154–Cl156": 2.44, "O113–H134": 0.96}}, {"state": "saddle 1", "is": "a saddle", "energy_eV": 0.47, "lengths_Å": {"H142–Cl156": 2.62, "Hf154–O113": 2.67, "O123–H142": 0.96, "H134–O123": 2.51, "Hf154–Cl156": 2.46, "O113–H134": 0.97}, "angles_deg": {"O123–H142–Cl156": 142, "Hf154–Cl156–H142": 95, "Cl156–Hf154–O113": 91, "H134–O113–Hf154": 97}, "imaginary_wavenumber_per_cm": 46, "stiff_vibrations_per_cm": [3431, 3622, 3748, 3790], "bonded_neighbours_Å": {"O113": "H134 0.97, Al109 1.84, Al99 2.16, Hf154 2.67", "O123": "H142 0.96, Al109 1.81, Al102 1.91", "H134": "O113 0.97", "H142": "O123 0.96", "Hf154": "O121 1.95, O128 2.19, O113 2.67, Cl157 2.38, Cl155 2.38, Cl156 2.46", "Cl156": "Hf154 2.46"}, "bader_charges_e": {"O113": -1.44, "O123": -1.46, "H134": 0.59, "H142": 0.59, "Hf154": 2.57, "Cl156": -0.72}, "gap_eV": {"r²SCAN+rVV10": 5.25, "HSE06-D3(BJ)": 6.26}, "dipole_e_Å": -0.39, "other_bonds_since_the_reactants": "O114–Hf154 parted"}, {"state": "intermediate 1", "is": "a minimum", "energy_eV": 0.44, "lengths_Å": {"H142–Cl156": 2.45, "Hf154–O113": 2.36, "O123–H142": 0.96, "H134–O123": 2.48, "Hf154–Cl156": 2.47, "O113–H134": 0.97}, "other_bonds_since_the_reactants": "Al99–O113 and O114–Hf154 parted"}, {"state": "saddle 2", "is": "a saddle", "energy_eV": 1.77, "lengths_Å": {"H142–Cl156": 2.29, "Hf154–O113": 2.19, "O123–H142": 0.97, "H134–O123": 1.14, "Hf154–Cl156": 2.47, "O113–H134": 1.37}, "angles_deg": {"O123–H142–Cl156": 141, "Hf154–Cl156–H142": 89, "Cl156–Hf154–O113": 96, "H134–O113–Hf154": 104}, "imaginary_wavenumber_per_cm": 774, "stiff_vibrations_per_cm": [1593, 1790, 3499, 3582, 3672], "bonded_neighbours_Å": {"O113": "Al109 1.82, Al99 2.05, Hf154 2.19", "O123": "H142 0.97, H134 1.14, Al109 1.96, Al102 2.29", "H134": "O123 1.14, Al109 1.89", "H142": "O123 0.97", "Hf154": "O121 1.99, O113 2.19, O128 2.26, Cl157 2.40, Cl155 2.43, Cl156 2.47", "Cl156": "Hf154 2.47"}, "bader_charges_e": {"O113": -1.52, "O123": -1.36, "H134": 0.61, "H142": 0.61, "Hf154": 2.6, "Cl156": -0.71}, "gap_eV": {"r²SCAN+rVV10": 5.27, "HSE06-D3(BJ)": 5.95}, "dipole_e_Å": -0.65, "other_bonds_since_the_reactants": "O114–Hf154 parted"}, {"state": "intermediate 2", "is": "a minimum", "energy_eV": 0.95, "lengths_Å": {"H142–Cl156": 1.96, "Hf154–O113": 2.06, "O123–H142": 1.01, "H134–O123": 1.0, "Hf154–Cl156": 2.54, "O113–H134": 2.89}, "stiff_vibrations_per_cm": [1660, 2905, 3223, 3524, 3691], "bonded_neighbours_Å": {"O113": "Al109 1.79, Al99 1.95, Hf154 2.06", "O123": "H134 1.00, H142 1.01, Al109 1.94, Al102 2.07", "H134": "O123 1.00", "H142": "O123 1.01", "Hf154": "O121 2.00, O113 2.06, O128 2.25, Cl157 2.42, Cl155 2.43, Cl156 2.54", "Cl156": "Hf154 2.54"}, "bader_charges_e": {"O113": -1.56, "O123": -1.4, "H134": 0.68, "H142": 0.63, "Hf154": 2.61, "Cl156": -0.71}, "gap_eV": {"r²SCAN+rVV10": 5.08, "HSE06-D3(BJ)": 5.81}, "dipole_e_Å": -0.59, "other_bonds_since_the_reactants": "O114–Hf154 parted"}, {"state": "saddle 3", "is": "a saddle", "energy_eV": 1.72, "lengths_Å": {"H142–Cl156": 1.3, "Hf154–O113": 1.95, "O123–H142": 2.13, "H134–O123": 0.97, "Hf154–Cl156": 5.16, "O113–H134": 2.84}, "angles_deg": {"O123–H142–Cl156": 147, "Hf154–Cl156–H142": 60, "Cl156–Hf154–O113": 70, "H134–O113–Hf154": 117}, "imaginary_wavenumber_per_cm": 252, "stiff_vibrations_per_cm": [2707, 3523, 3593, 3675], "bonded_neighbours_Å": {"O113": "Al109 1.86, Al99 2.07, Hf154 1.95", "O123": "H134 0.97, Al109 1.81, Al102 1.90", "H134": "O123 0.97", "H142": "Cl156 1.30", "Hf154": "O121 1.94, O113 1.95, O128 2.20, Cl157 2.39, Cl155 2.40", "Cl156": "H142 1.30"}, "bader_charges_e": {"O113": -1.48, "O123": -1.5, "H134": 0.63, "H142": 0.37, "Hf154": 2.57, "Cl156": -0.39}, "gap_eV": {"r²SCAN+rVV10": 5.39, "HSE06-D3(BJ)": 6.21}, "dipole_e_Å": -0.37, "other_bonds_since_the_reactants": "O114–Hf154 parted"}, {"state": "the path's end", "is": "a minimum", "energy_eV": 1.53, "lengths_Å": {"H142–Cl156": 1.44, "Hf154–O113": 1.96, "O123–H142": 2.89, "H134–O123": 0.97, "Hf154–Cl156": 6.39, "O113–H134": 2.87}, "stiff_vibrations_per_cm": [3540, 3638, 3679], "bonded_neighbours_Å": {"O113": "Al109 1.85, Al99 2.05, Hf154 1.96", "O123": "H134 0.97, Al109 1.80, Al102 1.87", "H134": "O123 0.97", "H142": "Cl156 1.44", "Hf154": "O121 1.94, O113 1.96, O128 2.21, Cl157 2.38, Cl155 2.40", "Cl156": "H142 1.44"}, "bader_charges_e": {"O113": -1.49, "O123": -1.5, "H134": 0.63, "H142": 0.49, "Hf154": 2.57, "Cl156": -0.6}, "gap_eV": {"r²SCAN+rVV10": 5.44, "HSE06-D3(BJ)": 6.26}, "dipole_e_Å": -0.6, "other_bonds_since_the_reactants": "O114–Hf154 parted"}, {"state": "the surface after the step", "is": "a minimum", "lengths_Å": {"Hf154–O113": 1.95, "H134–O123": 0.97, "O113–H134": 2.88}, "stiff_vibrations_per_cm": [3523, 3665, 3676], "bonded_neighbours_Å": {"O113": "Al109 1.86, Al99 2.07, Hf154 1.95", "O123": "H134 0.97, Al109 1.79, Al102 1.88", "H134": "O123 0.97", "Hf154": "O121 1.94, O113 1.95, O128 2.20, Cl157 2.40, Cl155 2.41"}, "bader_charges_e": {"O113": -1.48, "O123": -1.5, "H134": 0.63, "Hf154": 2.57}, "gap_eV": {"r²SCAN+rVV10": 5.34, "HSE06-D3(BJ)": 6.12}, "band_edges_from_the_vacuum_eV": {"r²SCAN+rVV10": {"highest_filled": -6.92, "lowest_empty": -1.59}, "HSE06-D3(BJ)": {"highest_filled": -7.68, "lowest_empty": -1.56}}, "dipole_e_Å": -0.19, "other_bonds_since_the_reactants": "O114–Hf154 parted"}, {"state": "the leaving gas", "is": "a molecule of HCl", "lengths_Å": {"H142–Cl156": 1.28}, "stiff_vibrations_per_cm": [2970], "bonded_neighbours_Å": {"H142": "Cl156 1.28", "Cl156": "H142 1.28"}, "bader_charges_e": {"H142": 0.29, "Cl156": -0.29}, "homo_lumo_gap_eV": {"r²SCAN+rVV10": 7.77, "HSE06-D3(BJ)": 8.29}}]}, "structures": {"about": "Positions in Å of the reacting groups and the atoms that hold them, with the vacuum along +z. The slab is periodic in its plane, so two bonded atoms may be printed a cell apart. The minima and saddles are r²SCAN+rVV10's.", "the path's start": "Al99 2.70 0.50 11.40; Al102 6.29 3.63 11.41; Al109 3.58 3.11 11.70; O113 2.42 2.02 12.55; O114 1.56 6.69 12.66; O121 0.68 4.34 12.63; O123 5.10 2.68 12.58; O128 3.16 4.69 12.65; H134 2.58 1.88 13.49; H142 5.26 2.83 13.51; Hf154 1.65 5.05 14.20; Cl155 -0.22 5.97 15.42; Cl156 3.41 6.31 15.34; Cl157 1.95 3.03 15.46", "saddle 1": "Al99 2.69 0.50 11.38; Al102 6.31 3.64 11.42; Al109 3.62 3.12 11.68; O113 2.50 2.15 12.76; O114 1.59 6.61 12.60; O121 0.66 4.24 12.59; O123 5.12 2.68 12.58; O128 3.16 4.68 12.58; H134 2.99 1.70 13.46; H142 5.20 2.96 13.50; Hf154 1.75 4.26 14.20; Cl155 0.53 5.86 15.47; Cl156 3.92 4.28 15.37; Cl157 0.87 2.40 15.39", "saddle 2": "Al99 2.72 0.55 11.49; Al102 6.35 3.66 11.33; Al109 3.57 3.19 11.60; O113 2.65 2.14 12.77; O114 1.56 6.64 12.56; O121 0.68 4.15 12.56; O123 4.97 2.61 12.83; O128 3.14 4.67 12.59; H134 3.98 2.11 13.09; H142 5.09 3.15 13.63; Hf154 1.82 3.65 14.12; Cl155 0.48 5.18 15.45; Cl156 3.90 4.02 15.38; Cl157 1.00 1.76 15.34", "saddle 3": "Al99 2.67 0.53 11.42; Al102 6.31 3.63 11.40; Al109 3.66 3.08 11.66; O113 2.51 2.10 12.76; O114 1.58 6.64 12.59; O121 0.65 4.25 12.66; O123 5.17 2.69 12.58; O128 3.18 4.61 12.59; H134 5.32 1.73 12.61; H142 6.38 2.45 14.31; Hf154 1.87 3.49 13.96; Cl155 3.26 4.56 15.61; Cl156 6.53 1.86 15.46; Cl157 0.38 2.41 15.48", "the path's end": "Al99 2.68 0.53 11.43; Al102 6.29 3.64 11.38; Al109 3.67 3.07 11.67; O113 2.52 2.10 12.75; O114 1.59 6.63 12.58; O121 0.64 4.24 12.67; O123 5.19 2.72 12.57; O128 3.18 4.61 12.58; H134 5.38 1.77 12.70; H142 7.75 2.71 13.91; Hf154 1.87 3.49 13.97; Cl155 3.21 4.61 15.60; Cl156 7.99 2.14 15.21; Cl157 0.45 2.31 15.48"}, "notes_on_the_results": {"doubts": ["Another proposed path, which might be lower, came to nothing in DFT. It reacted in another way first.", "This path's product lies 0.6 eV above the lowest that was found in r²SCAN+rVV10, so the rise to it is this path's alone, and the step's may be far lower."]}, "run_times": ["search for the lowest product with the learned potential PET-MAD and D3(BJ), 2 runs (157 to 159 atoms): 407 to 547 s each on 16 vCPUs (AMD EPYC, Intel Xeon).", "first guesses at the step's saddles with the learned potential PET-MAD and D3(BJ), 2 runs (157 to 159 atoms): 363 to 741 s each on 16 vCPUs (AMD EPYC, Intel Xeon).", "relaxations with a learned potential, and not DFT, 2 runs (155 to 157 atoms): 19 to 36 s each on one shared H100.", "checks of the proposed structures with the learned potential PET-MAD and D3(BJ), 3 runs (157 to 159 atoms): 33 to 258 s each on 8 vCPUs (AMD EPYC).", "r²SCAN+rVV10 relaxation in our DFT code, with the learned potential PET-MAD choosing the steps, 13 runs (154 to 157 atoms): 35 to 145 s each on 16 vCPUs (AMD EPYC, Intel Xeon).", "r²SCAN+rVV10 single point in our DFT code, with a search for lower electronic states, 20 runs (154 to 157 atoms): 46 to 277 s each on 16 vCPUs (AMD EPYC, Intel Xeon).", "r²SCAN+rVV10 relaxation of a molecule in our DFT code, with the learned potential PET-MAD choosing the steps, 2 runs (2 to 5 atoms): 17 to 24 s each on 8 vCPUs (AMD EPYC, Intel Xeon).", "r²SCAN+rVV10 single point of a molecule in our DFT code, with a search for lower electronic states, 2 runs (2 to 5 atoms): 16 to 31 s each on 8 vCPUs (AMD EPYC).", "relaxations with the learned potential PET-MAD and D3(BJ), 2 runs (155 to 157 atoms): 121 to 226 s each on 16 vCPUs (AMD EPYC).", "search for the step's paths with the learned potential PET-MAD and D3(BJ) (157 atoms): 4,135 s on 16 vCPUs (AMD EPYC).", "searches for saddles and their ends with a learned potential, and not DFT, 3 runs (157 atoms): 18 to 165 s each on one shared H100.", "turning groups about their bonds, with no energies: 4 s on 4 vCPUs (AMD EPYC).", "r²SCAN+rVV10 search for saddles and their ends in our DFT code, with the learned potential PET-MAD choosing the steps (157 atoms): 7,872 s on 16 vCPUs (AMD EPYC).", "rev-vdW-DF2 single point in our DFT code, with a search for lower electronic states, 3 runs (155 to 157 atoms): 60 to 82 s each on 16 vCPUs (AMD EPYC, Intel Xeon).", "RPBE single point in our DFT code, with a search for lower electronic states, 3 runs (155 to 157 atoms): 32 to 40 s each on 16 vCPUs (AMD EPYC, Intel Xeon).", "HSE06-D3(BJ) single point in our DFT code, with a search for lower electronic states (155 atoms): 19 s on one H100.", "ωB97M-V single point in our DFT code, with a search for lower electronic states (155 atoms): 27 s on one H100.", "rev-vdW-DF2 single point of a molecule in our DFT code, with a search for lower electronic states (2 atoms): 9 s on 8 vCPUs (AMD EPYC).", "RPBE single point of a molecule in our DFT code, with a search for lower electronic states (2 atoms): 10 s on 8 vCPUs (AMD EPYC).", "HSE06-D3(BJ) single point of a molecule in our DFT code, with a search for lower electronic states (2 atoms): 19 s on 8 vCPUs (AMD EPYC).", "ωB97M-V single point of a molecule in our DFT code, with a search for lower electronic states (2 atoms): 42 s on 8 vCPUs (AMD EPYC).", "HSE06-D3(BJ) single point in our DFT code, with a search for lower electronic states, 2 runs (157 atoms): 15 to 21 s each on one H200.", "ωB97M-V single point in our DFT code, with a search for lower electronic states, 2 runs (157 atoms): 21 to 23 s each on one H200.", "rev-vdW-DF2 single points on 5 structures in our DFT code, with a search for lower electronic states (157 atoms): 327 s on 16 vCPUs (Intel Xeon).", "RPBE single points on 5 structures in our DFT code, with a search for lower electronic states (157 atoms): 192 s on 16 vCPUs (Intel Xeon).", "HSE06-D3(BJ) single points on 5 structures in our DFT code, with a search for lower electronic states (157 atoms): 68 s on one H200.", "ωB97M-V single points on 5 structures in our DFT code, with a search for lower electronic states (157 atoms): 124 s on one H200.", "r²SCAN+rVV10 force constants by finite differences in our DFT code, 7 runs (155 to 157 atoms): 626 to 901 s each on 16 vCPUs (AMD EPYC).", "r²SCAN+rVV10 force constants by finite differences in our DFT code (2 atoms): 37 s on 8 vCPUs (AMD EPYC)."]}